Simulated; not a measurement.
{"formula": "Sc2Ti3Ga4", "space_group": "P2_1/c", "property": "relaxed structure and formation energy", "method": {"name": "r²SCAN", "program": "dft", "known_error": "On alloys and other crystals with few anions or none in our tests, it missed measured formation enthalpies by 0.05 eV per atom and volumes by 1.5% on average. Its competing phases and elements may have used any of our builds. Put on one zero, their energies agreed within 0.13 meV per atom in nine of ten, but about one magnetic run in fifty ended in another state."}, "notes": ["A learned potential took the relaxation's first steps, and DFT finished it. No distortion of lower symmetry was looked for, except any that an order of spins or orbitals brings, so the crystal may be unstable against one.", "The hull is built from a list of measured and predicted phases of these elements, in the same method. Most of those were relaxed by a learned potential and then loosely by DFT, which in a few left the potential's cell as it was.", "In our tests the cohesive energies of 22 transition metals missed by 0.4 eV per atom on average, and a compound carries its elements' errors in proportion.", "The states at the Fermi level are averaged over about 0.1 eV.", "A label such as Ti1 counts that element's sites, in the structure's order.", "The formation energy is relative to hcp Sc (ferromagnetic in r²SCAN, unlike the real metal; the moments lower that metal by about 40 meV per Sc atom), ω-Ti (lower in r²SCAN than its usual form) and α-Ga.", "Our list of phases has no other structure of this formula, so none was compared.", "r²SCAN can give a metal moments that are too large, or that the real one lacks, and can choose the wrong order."], "structure": {"cell": {"a": 7.068, "b": 7.055, "c": 6.826, "beta": 108.82}, "sites": [["Sc", "4e", 0.3099, 0.1703, 0.4343], ["Ti", "2a", 0, 0, 0], ["Ti", "4e", 0.2466, 0.6805, 0.2537], ["Ga", "4e", 0.0114, 0.1269, 0.6316], ["Ga", "4e", 0.4226, 0.535, 0.6418]], "relaxed_in": "r²SCAN", "before_relaxation": {"source": "a calculated one from the Alexandria database", "space_group": "P2_1/c", "cell": {"a": 7.095, "b": 7.079, "c": 6.851, "beta": 108.91}, "sites": [["Sc", "4e", 0.3097, 0.17, 0.4351], ["Ti", "2a", 0, 0, 0], ["Ti", "4e", 0.2479, 0.679, 0.2543], ["Ga", "4e", 0.0118, 0.1284, 0.6339], ["Ga", "4e", 0.4207, 0.537, 0.6426]]}}, "values": {"formation_energy_eV_per_atom": -0.58, "energy_above_hull_meV_per_atom": 8, "cohesive_energy_eV_per_atom": 4.3, "band_gap_eV": 0.0, "states_at_fermi_level_per_eV_per_atom": 0.68, "unenhanced_sommerfeld_coefficient_mJ_per_K2_per_mol_of_atoms": 1.61, "density_g_per_cm3": 5.28, "volume_Å3_per_atom": 17.9, "magnetic_order": "ferromagnetic", "kind_of_order_is_decided_in_this_method": true, "net_moment_μB_per_formula_unit": 2.65, "dimensions_of_bonding": 3, "is_polar": false, "nearest_neighbours_Å": {"Ga–Ga": 2.5, "Ti–Ga": 2.59, "Sc–Ga": 2.78}, "neighbours": {"Sc": "7 Ga at 2.78 to 3.05 Å, 4 Ti at 3.29 to 3.42 Å and 3 Sc (1 at 3.50 and 2 at 3.59 Å)", "Ti1": "6 Ga (2 at 2.69, 2 at 2.77 and 2 at 2.84 Å), 4 Ti (2 at 3.03 and 2 at 3.06 Å) and 4 Sc (2 at 3.29 and 2 at 3.32 Å)", "Ti2": "6 Ga at 2.59 to 2.74 Å, 2 Ti at 3.03 and 3.06 Å and 2 Sc at 3.34 and 3.42 Å", "Ga1": "1 Ga at 2.50 Å, 5 Ti at 2.59 to 2.77 Å and 3 Sc (1 at 2.82, 1 at 2.86 and 1 at 3.02 Å)", "Ga2": "1 Ga at 2.56 Å, 4 Ti at 2.60 to 2.84 Å and 4 Sc at 2.78 to 3.05 Å"}, "lowest_mixture_of_other_formulas": [{"formula": "ScGa", "space_group": "Cmcm", "share_of_atoms": 0.444, "formation_energy_eV_per_atom": -0.683, "structure_is_from": "the Materials Project"}, {"formula": "Ti5Ga3", "space_group": "I4/mcm", "share_of_atoms": 0.444, "formation_energy_eV_per_atom": -0.507, "structure_is_from": "the Materials Project"}, {"formula": "TiGa", "space_group": "P4/mmm", "share_of_atoms": 0.111, "formation_energy_eV_per_atom": -0.527, "structure_is_from": "the Materials Project"}], "energy_above_that_mixture_meV_per_atom": 8}, "notes_on_the_results": {"notes": ["The relaxed crystal is itself among the listed phases, one from Alexandria."]}, "run_times": {"relaxation_and_ground_state": ["The learned potential PET-MAD, first guess at the structure, which DFT may not use (18 atoms): 10 s on 4 vCPUs (Intel Xeon).", "r²SCAN single point (18 atoms, 36 k-points, spin-polarised): 35 s on 4 vCPUs (AMD EPYC).", "r²SCAN single point, 20 runs: from 8 s (18 atoms, 5×5×5 k-mesh, light settings) to 73 s (36 atoms, 60 k-points, spin-polarised, light settings) on 16 vCPUs (AMD EPYC), summing to 14 min.", "r²SCAN relaxation, 3 runs (spin-polarised, 5 steps): from 66 s (18 atoms, 126 k-points) to 76 s (36 atoms, 72 k-points) on 16 vCPUs (AMD EPYC), summing to 3.6 min.", "r²SCAN single point with band energies (18 atoms, 288 k-points, bands at 222 k-points, spin-polarised): 93 s on 16 vCPUs (AMD EPYC).", "Together these used 5.0 vCPU-hours."]}}